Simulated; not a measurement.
{"formula": "ZrMnGa5", "space_group": "P4/mmm", "property": "plasma frequency and Fermi velocity", "method": {"name": "r²SCAN", "program": "The DFT code and BoltzTraP2 26.3.1", "known_error": "In our tests on 28 metals, its plasma frequencies missed the measured ones by 13% in the median and were mostly too high, most of all in the magnets Fe and FeSn, at 1.7 and 2.6 times the measured."}, "notes": ["BoltzTraP2 interpolated the bands from 556 irreducible k-points. The sums over the Fermi surface are at 300 K, without spin–orbit coupling. The plasma frequency is Drude's, unscreened. All electrons are taken to have one mean free path λ, which isn't calculated. Correlations that make electrons heavier are left out.", "These are the figures of the magnetic order that is given, and can change much with that order.", "The remaining notes are on the crystal's structure and ground state.", "r²SCAN can give a metal moments that are too large, or that the real one lacks, and can choose the wrong order."], "structure": {"cell": {"a": 4.136, "c": 6.804}, "sites": [["Zr", "1a", 0, 0, 0], ["Mn", "1b", 0, 0, 0.5], ["Ga", "1c", 0.5, 0.5, 0], ["Ga", "4i", 0, 0.5, 0.3024]], "relaxed_in": "r²SCAN", "starting_structure": "a calculated one from the Alexandria database"}, "values": {"plasma_frequency_eV": 3.26, "rms_fermi_velocity_1e5_m_per_s": 5.0, "resistivity_times_mean_free_path_1e-16_ohm_m2": 25.5, "lowest_plasma_frequency_eV": 2.87, "highest_plasma_frequency_eV": 3.91, "resistivity_times_mean_free_path_along_best_axis_1e-16_ohm_m2": 18.1, "resistivity_times_mean_free_path_along_worst_axis_1e-16_ohm_m2": 32.2}, "ground_state": {"method": "r²SCAN", "program": "dft", "energy_above_hull_meV_per_atom": 33, "magnetic_order": "antiferromagnetic"}, "notes_on_the_results": {"notes": ["The plasma frequency is 2.87 eV in the ab plane and 3.91 along c, with a root mean square of 3.26. On their own k-mesh, these sums have 0.27 states per eV and atom at the Fermi level.", "The resistivity times λ is 32.2 × 10⁻¹⁶ Ω m² in the ab plane and 18.1 along c, with a harmonic mean of 25.5."]}, "run_times": {"this_property": ["r²SCAN single point with band energies, 7 runs (14 atoms, 400 k-points, spin-polarised): from 32 s (bands at 89 k-points) to 2.1 min (bands at 320 k-points) on 16 vCPUs (Intel Xeon), summing to 9.1 min.", "BoltzTraP2, band interpolation and Boltzmann transport, 4 runs (14 atoms): from 4 s (10 bands, 46 irreducible k-points) to 8 s (12 bands, 556 irreducible k-points) on 4 vCPUs (Intel Xeon), summing to 26 s.", "Together these used 2.4 vCPU-hours."]}}